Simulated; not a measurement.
{"formula": "VNiPd4", "space_group": "C2/m", "property": "plasma frequency and Fermi velocity", "method": {"name": "r²SCAN", "program": "The DFT code and BoltzTraP2 26.3.1", "known_error": "In our tests on 28 metals, its plasma frequencies missed the measured ones by 13% in the median and were mostly too high, most of all in the magnets Fe and FeSn, at 1.7 and 2.6 times the measured."}, "notes": ["BoltzTraP2 interpolated the bands from 1828 irreducible k-points. The sums over the Fermi surface are at 300 K, without spin–orbit coupling. The plasma frequency is Drude's, unscreened. All electrons are taken to have one mean free path λ, which isn't calculated. Correlations that make electrons heavier are left out.", "These are the figures of the magnetic order that is given, and can change much with that order.", "The remaining notes are on the crystal's structure and ground state.", "r²SCAN can give a metal moments that are too large, or that the real one lacks, and can choose the wrong order."], "values": {"plasma_frequency_eV": 4.31, "rms_fermi_velocity_1e5_m_per_s": 3.37, "resistivity_times_mean_free_path_1e-16_ohm_m2": 10.6, "lowest_plasma_frequency_eV": 3.97, "highest_plasma_frequency_eV": 4.9, "resistivity_times_mean_free_path_along_best_axis_1e-16_ohm_m2": 8.48, "resistivity_times_mean_free_path_along_worst_axis_1e-16_ohm_m2": 12.7, "spin_polarisation_of_current_percent": -25}, "structure": {"cell": {"a": 4.622, "b": 8.304, "c": 4.61, "beta": 107.68}, "sites": [["V", "2a", 0, 0, 0], ["Ni", "2d", 0, 0.5, 0.5], ["Pd", "4g", 0, 0.3392, 0], ["Pd", "4h", 0, 0.1615, 0.5]], "relaxed_in": "r²SCAN", "starting_structure": "a calculated one from the Alexandria database"}, "ground_state": {"method": "r²SCAN", "program": "dft", "energy_above_hull_meV_per_atom": 63, "magnetic_order": "ferrimagnetic"}, "notes_on_the_results": {"notes": ["The plasma frequency is 4.90 eV at 11° from [101] and 3.97 across that direction, with a root mean square of 4.31.", "The resistivity times λ is 8.48 × 10⁻¹⁶ Ω m² at 11° from [101], 11.5 at 11° from [10−1] and 12.7 along b, with a harmonic mean of 10.6.", "The mean plasma frequency is 2.64 eV for the majority spin and 3.40 eV for the minority spin, which add in squares. In these sums the two spins have 0.67 and 0.21 states per eV and atom, with root-mean-square velocities of 2.37 and 5.41 × 10⁵ m/s. With one relaxation time, the current's spin polarisation is 25%, in favour of the minority spin."]}, "run_times": {"this_property": ["r²SCAN single point with band energies, 8 runs (6 atoms, 972 k-points, spin-polarised): from 14 s (bands at 327 k-points) to 33 s (bands at 609 k-points) on 16 vCPUs (AMD EPYC), summing to 3.0 min.", "BoltzTraP2, band interpolation and Boltzmann transport, 3 runs (6 atoms, 14 bands): from 10 s (249 irreducible k-points) to 27 s (1,828 irreducible k-points) on 4 vCPUs (AMD EPYC), summing to 51 s.", "Together these used 52 vCPU-minutes."]}}